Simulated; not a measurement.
{"what": "The least recoil energy that knocks GeBr off a surface, as in sputtering and in the ion step of plasma atomic layer etching", "surface": "bare Ge(100), with buckled dimers (p(2×2)), then modified (added Br: 2 in the cell, or 1.6 per nm²)", "kick": "It's given to the group GeBr, led by its Ge, along the outward normal. All its atoms get the same velocity, whereas a real collision usually hits one. Of a recoil of the Ge alone, only 48% would be the motion of the group as a whole, so its threshold could be quite different.", "series": "Other records change the material, its ending, the modifier, its coverage, the kicked atoms or the angle.", "method": "Born–Oppenheimer molecular dynamics in plane-wave PAW DFT, with r²SCAN in VASP, a cutoff of 400 eV and no dipole correction. It has a shifted 2×2 mesh, Gaussian smearing of 0.08 eV, whose free energy it follows, and the PAW files Br, Ge and H.", "search": "The kicked atoms are given one common velocity, and the rest start still, at 0 K. Velocity Verlet moves them on VASP's forces, with no thermostat and a time step that keeps each move under about 0.1 Å. As bonds stretch, the electrons are solved again from spin-polarised starts, and a lower state is taken. A trial near the threshold then goes back to about where that state became the lower. The energy that it still gains is added to the outward motion of the kicked atoms and their ligands. A trial ends once the leading atom has turned back, or has come clear, with whatever it carries, by 2.5 Å more than the covalent radii's sum and at least 4 Å, or by 0.8 Å less once it's over the whole slab and pulled by under 0.2 eV/Å. One that does neither in 1.6 ps or 700 steps, or that nears the slab's next image, counts as not leaving. One that is clear counts as leaving if it has energy to spare. That is its kinetic energy along the normal, less the binding that remains and the numerical drift of the total energy, of which a hot molecule, or one with atoms that weren't kicked, is charged only its rise's share. The binding comes from the slab and the fragment calculated apart, each neutral and as it stands. Kicks are tried until one that takes it off and one that doesn't lie within 6%. That assumes that a stronger kick never does less, which can fail where the atom runs into others or can take them with it. Where that seemed likely, a weaker kick was tried too.", "limits": "This is one site and one direction, and counts only the first flight. What leaves is taken to be neutral, and the electrons stay in their lowest state that was found. Their total spin is free to change, which a real flight may be too quick for, and would then cost more. There are no vibrations, which would spread the threshold, and no spin–orbit coupling, which would lower it for a heavy open-shell atom. It isn't the ion energy at which sputtering begins, since an ion passes on only part of its energy, and that has to be turned outwards.", "check_against_measurements": "Three thresholds in r²SCAN were checked against electron-beam damage. A threshold's largest part is the energy to free an atom, which was checked by 24 elements' cohesive energies, without zero-point or spin–orbit terms. In r²SCAN those are a mean of 0.36 eV (6%) off, and the differences between elements 0.51 eV (25%), of which 94% have the right sign. The three thresholds meet the marks that were set beforehand, but those differences miss theirs, of 20%, so a comparison between elemental solids is rough. Ge's own cohesive energy is 3.89 eV, 0.8% over its sublimation enthalpy at 298 K (CODATA, 1989). Its bonds to other elements weren't checked.", "slab": "Br₂Ge₅₆H₁₆, over 128 Å². The slab was cut from the bulk crystal, with 7 atomic layers and an H-capped back. The lowest 2 layers and their H are held. Of the surface before its modification: The p(2×2) buckling stands in for the real face's closely related c(4×2). The modified layer is the lowest, in r²SCAN+rVV10 in our DFT code, of those that learned potentials proposed after 4,835 trial structures. A plasma leaves a layer that is less ordered, and often thicker. Its lattice is r²SCAN+rVV10's, from our DFT code. Its free atoms were relaxed in r²SCAN in VASP, to a largest force of 0.03 eV/Å.", "threshold_in_r²SCAN": {"eV": 6.6, "between_eV": [6.422, 6.775], "found": "as the middle of those two kicks, to within 2.7%", "the_Ge_leaves_just_above_it_as": "GeBr", "ratio_to_the_frozen_removal_energy": 1.43}, "the_kicked_atoms": {"about": "In r²SCAN, before the kick. Bonds are judged by distance, up to 1.25 times the covalent radii's sum, but none is counted between a compound's cations, and only one for an H on a non-metal. Bader's charges scatter by about 0.1 e between like atoms, and divide a bond between the host's own atoms unreliably.", "kicked_mass_Da": 152.5, "depth_of_the_Ge_under_the_highest_atom_Å": 2.18, "bonds_to_the_rest_Å": {"Ge–Ge": [2.47, 2.47, 2.54]}, "bonds_within_the_group_Å": {"Ge–Br": [2.34]}, "Bader_charges_e": {"the_kicked_Ge": 0.37, "the_whole_group": -0.09, "mean_of_the_atoms_that_hold_it": {"Ge": 0.08}}, "the_slab's_gap_on_these_k_points_eV": 0.6}, "frozen_removal_energy": {"about": "The energy to take the kicked atoms far away with every atom frozen, theirs and the slab's, as single points on the r²SCAN structure. The slab and the free atoms are each neutral, and each the lowest that a few starting spins led to. The other methods start from r²SCAN's electronic states, and only rVV10 has long-range dispersion. Nothing relaxes, so it's more than a desorption energy.", "eV": {"r²SCAN": 4.62, "r²SCAN+rVV10": 4.86, "PBEsol": 4.49, "RPBE": 3.55, "HSE06": 4.77}, "the_methods": "agree that it costs energy", "spread_eV": 1.31, "spread_%_of_r²SCAN's": 28.4, "moments_in_r²SCAN_μB": {"free GeBr": 1, "the slab that is left": 0.0}, "note": "A level of the slab's is partly filled, by the smearing or at only some k-points, so its moment isn't an isolated vacancy's."}, "trials_in_r²SCAN": [{"kick_eV": 6.422, "outcome": "the Ge turned back", "after_fs": 437, "steps_calculated": 89, "highest_rise_of_the_group's_centre_Å": 3.6, "gained_by_changes_of_spin_state_eV": 0.04, "drift_of_the_total_energy_%_of_the_kick": 1.7}, {"kick_eV": 6.775, "outcome": "GeBr leaves", "after_fs": 304, "steps_calculated": 65, "highest_rise_of_the_group's_centre_Å": 4.14, "kinetic_energy_along_the_normal_eV": 0.27, "binding_that_remains_eV": 0.22, "spare_eV": 0.02, "gained_by_changes_of_spin_state_eV": 0.02, "drift_of_the_total_energy_%_of_the_kick": 0.6}], "the_slowest_flight_that_left": {"about": "In r²SCAN, after the kick of 6.775 eV. The rise, the kinetic energy and the pull are along the normal, for the centre of mass of the kicked atoms with any ligands that hung on them, less any that have broken away. Their moment is that within the PAW spheres, which hold only part of it.", "columns": ["fs", "rise_Å", "kinetic_energy_eV", "the_cell's_potential_energy_eV", "pull_back_eV_per_Å", "moment_μB"], "rows": [[20.48, 0.58, 5.86, 0.87, 2.74, 0.0], [39.89, 1.08, 4.32, 2.17, 3.14, 0.0], [61.03, 1.53, 3.18, 3.05, 1.95, 0.0], [89.19, 2.05, 2.3, 3.72, 1.54, 0.0], [120.0, 2.53, 1.58, 4.34, 1.52, 0.06], [158.44, 3.01, 0.93, 4.59, 1.07, 0.15], [214.81, 3.54, 0.52, 5.1, 0.61, 0.26], [286.25, 4.04, 0.29, 5.13, 0.27, 0.34]], "hardest_pull_eV_per_Å": 3.28, "at_a_rise_of_Å": 0.92, "as_GeBr_comes_clear": {"angle_from_the_normal_deg": 37, "kinetic_energy_of_its_sideways_motion_eV": 0.15, "kinetic_energy_of_its_rotation_and_vibration_eV": 0.27, "kinetic_energy_of_the_slab_eV": 0.72, "largest_move_of_an_atom_of_the_slab_Å": 1.25}}, "tests_of_the_method": {"The frozen removal energy in r²SCAN on a Γ-centred 3×3 mesh": {"eV": 4.69, "difference_eV": 0.07, "difference_%": 1.5}}, "structure": {"about": "In Å, with atoms counted from 0.", "cell": [[11.313, 0.0, 0.0], [0.0, 11.313, 0.0], [0.0, 0.0, 25.4]], "symbols": ["Ge", "Ge", "Ge", "Ge", "Ge", "Ge", "Ge", "Ge", "Ge", "Ge", "Ge", "Ge", "Ge", "Ge", "Ge", "Ge", "H", "H", "H", "H", "H", "H", "H", "H", "H", "H", "H", "H", "H", "H", "H", "H", "Ge", "Ge", "Ge", "Ge", "Ge", "Ge", "Ge", "Ge", "Ge", "Ge", "Ge", "Ge", "Ge", "Ge", "Ge", "Ge", "Ge", "Ge", "Ge", "Ge", "Ge", "Ge", "Ge", "Ge", "Ge", "Ge", "Ge", "Ge", "Ge", "Ge", "Ge", "Ge", "Ge", "Ge", "Ge", "Ge", "Ge", "Ge", "Ge", "Ge", "Br", "Br"], "positions": [[8.485, 5.657, 2.938], [0.0, 8.485, 2.938], [8.485, 0.0, 2.938], [0.0, 2.828, 2.938], [2.828, 5.657, 2.938], [5.657, 8.485, 2.938], [2.828, 0.0, 2.938], [5.657, 2.828, 2.938], [9.899, 4.243, 4.352], [1.414, 7.071, 4.352], [9.899, 9.899, 4.352], [1.414, 1.414, 4.352], [4.243, 4.243, 4.352], [7.071, 7.071, 4.352], [4.243, 9.899, 4.352], [7.071, 1.414, 4.352], [7.63, 4.815, 2.007], [9.34, 6.498, 2.007], [0.842, 9.34, 2.007], [10.472, 7.63, 2.007], [7.648, 10.459, 2.0], [9.322, 0.855, 2.0], [10.459, 1.992, 2.0], [0.855, 3.665, 2.0], [1.992, 4.802, 2.0], [3.665, 6.511, 2.0], [4.802, 7.648, 2.0], [6.511, 9.322, 2.0], [1.974, 10.472, 2.007], [3.683, 0.842, 2.007], [4.815, 1.974, 2.007], [6.498, 3.683, 2.007], [0.006, 5.65, 5.768], [2.868, 8.447, 5.757], [11.301, 0.01, 5.756], [2.791, 2.866, 5.759], [5.647, 5.669, 5.756], [8.442, 8.528, 5.763], [5.675, 11.295, 5.76], [8.523, 2.789, 5.757], [1.399, 4.258, 7.26], [4.269, 7.061, 7.254], [1.43, 9.883, 7.083], [4.23, 1.427, 7.08], [7.087, 4.227, 7.083], [9.874, 7.096, 7.1], [7.056, 9.914, 7.276], [9.909, 1.388, 7.253], [2.819, 5.679, 8.705], [5.649, 8.482, 8.736], [2.855, -0.031, 8.459], [5.687, 2.802, 8.459], [8.485, 5.645, 8.494], [11.325, 8.485, 8.493], [8.488, 0.007, 8.736], [-0.022, 2.837, 8.705], [4.305, 4.186, 10.005], [7.229, 7.113, 10.091], [4.08, 9.875, 10.062], [7.095, 1.577, 10.062], [9.752, 4.204, 10.094], [1.453, 7.219, 10.094], [9.857, 9.741, 10.091], [1.471, 1.351, 10.005], [6.438, 4.957, 10.904], [8.926, 8.045, 11.714], [5.213, 0.444, 11.184], [8.081, 3.212, 11.727], [10.625, 6.346, 10.875], [2.445, 8.889, 11.727], [0.7, 10.532, 10.904], [3.418, 2.239, 11.23], [2.805, 2.851, 13.407], [5.746, -0.089, 13.405]], "held_atoms": [0, 1, 2, 3, 4, 5, 6, 7, 8, 9, 10, 11, 12, 13, 14, 15, 16, 17, 18, 19, 20, 21, 22, 23, 24, 25, 26, 27, 28, 29, 30, 31], "kicked_atoms": [71, 72], "direction_of_the_kick": [0, 0, 1], "moves_of_over_0.2_Å_by_the_end_of_the_trial_at_6.775_eV": {"Ge 49": [-0.03, 0.12, 0.26], "Ge 50": [0.04, 0.04, 0.4], "Ge 51": [-0.04, -0.04, 0.4], "Ge 54": [-0.12, 0.03, 0.26], "Ge 56": [-0.35, -0.21, 0.27], "Ge 58": [0.34, 0.32, 0.46], "Ge 59": [-0.32, -0.34, 0.46], "Ge 63": [0.21, 0.35, 0.27], "Ge 64": [-0.26, -0.06, 0.1], "Ge 66": [-0.05, 0.05, 1.16], "Ge 67": [-0.15, 0.05, -0.12], "Ge 69": [-0.05, 0.15, -0.12], "Ge 70": [0.06, 0.26, 0.1], "Ge 71": [-0.24, 0.24, 4.27], "Br 72": [1.03, -1.03, 4.02], "Br 73": [0.87, -0.87, 0.17]}}, "run_times": ["r²SCAN relaxation in VASP (74 atoms): 423 s on 32 vCPUs (AMD EPYC).", "single point in VASP (r²SCAN), 5 runs (72 to 74 atoms): 65 to 787 s each on 32 vCPUs (AMD EPYC, Intel Xeon).", "single points of a free atom or molecule in VASP, in several spin states (r²SCAN), 2 runs (2 atoms): 67 to 106 s each on 16 vCPUs (AMD EPYC, Intel Xeon).", "a leg of a r²SCAN trajectory in VASP, 4 runs (74 atoms): 1,435 to 5,649 s each on 32 vCPUs (AMD EPYC, Intel Xeon).", "single points in VASP (r²SCAN, r²SCAN+rVV10, PBEsol, RPBE), 2 runs (72 to 74 atoms): 169 to 197 s each on 32 vCPUs (AMD EPYC, Intel Xeon).", "single points of a free atom or molecule in VASP, in several spin states (r²SCAN, r²SCAN+rVV10, PBEsol, RPBE) (2 atoms): 97 s on 16 vCPUs (AMD EPYC).", "r²SCAN single point in VASP, with Bader's charges by critic2 (74 atoms): 166 s on 32 vCPUs (AMD EPYC).", "single points in VASP (r²SCAN, HSE06), 2 runs (72 to 74 atoms): 936 to 1,914 s each on 32 vCPUs (AMD EPYC, Intel Xeon).", "single points of a free atom or molecule in VASP, in several spin states (r²SCAN, HSE06) (2 atoms): 89 s on 16 vCPUs (Intel Xeon)."]}